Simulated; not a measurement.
{"series": "Hf0.5Zr0.5O2 with 2n Sc on cation sites and n anion vacancies, in a cell of 32 formula units, stress-free", "what_changes": "the number n", "about": "These values are gathered from the members' own records, and the series may have further members that aren't given here. A pair of members is compared in the methods that have both. The methods disagree on it if two put it in opposite orders, each by more than any stated margin, and it's otherwise too close to tell if one is within that margin. Signs are counted likewise. A percentage is null where the mean size is within the margin. Agreement between methods doesn't show that they're right.", "quantities": [{"quantity": "the monoclinic (P2₁/c) phase's energy over the polar phase's, in meV per formula unit"}, {"quantity": "the tetragonal (P4₂/nmc) phase's energy over the polar phase's, in meV per formula unit"}, {"quantity": "the polar phase's gap, in eV", "methods_and_checks": ["DFT, from structures that the learned potential PET-MAD proposed. Each semilocal functional has its own relaxations, and any other method is a single point on those of r²SCAN+rVV10. The gap counts a defect's level. The nearest checks against measurements follow. The HSE06 gap, against a film of Hf0.5Zr0.5O2: 6% too high on 1 value (mark 10%). This met our marks."], "agreement": {"margin": 0.03, "all methods": {"on_each_pair's_order": {"agree": 6, "disagree": 0}}, "r²SCAN against r²SCAN+rVV10": {"on_each_pair's_order": {"agree": 6, "disagree": 0}, "mean_difference": 0.025, "mean_absolute_difference_as_percent_of_the_mean_size": 0.6}, "PBEsol against r²SCAN+rVV10": {"on_each_pair's_order": {"agree": 6, "disagree": 0}, "mean_difference": -0.467, "mean_absolute_difference_as_percent_of_the_mean_size": 11.2}, "HSE06 against r²SCAN+rVV10": {"on_each_pair's_order": {"agree": 6, "disagree": 0}, "mean_difference": 1.15, "mean_absolute_difference_as_percent_of_the_mean_size": 27.4}, "LDA against r²SCAN+rVV10": {"on_each_pair's_order": {"agree": 3, "disagree": 0}, "mean_difference": -0.457, "mean_absolute_difference_as_percent_of_the_mean_size": 10.9}}}, {"quantity": "the barrier to uniform reversal by the tetragonal structure, in meV per formula unit"}, {"quantity": "the barrier to uniform reversal across the cation planes, in meV per formula unit"}, {"quantity": "the barrier on the lowest free path found, in meV per formula unit"}, {"quantity": "the polarisation that reverses by the tetragonal structure, in μC/cm²", "methods_and_checks": ["DFT, from structures that the learned potential PET-MAD proposed. Each semilocal functional has its own relaxations, and any other method is a single point on those of r²SCAN+rVV10. The nearest checks against measurements follow, for r²SCAN+rVV10. The polarisation by the tetragonal route, against spontaneous ones inferred from Y-doped HfO2 films: 12% off on 3 values (mark 20%). This met our marks. That polarisation, against √3 times the remanent one of (111) HfO2 films with Ce, Y or Zr: 2.1 times as large on 5 values (mark 20%); the changes are 46% off; 2 of 2 go the right way. This missed our marks. A remanent value counts only the part of a film that is polar and switches."], "agreement": {"margin": 0.3, "all methods": {"on_each_pair's_order": {"agree": 3, "disagree": 0}}, "r²SCAN against r²SCAN+rVV10": {"on_each_pair's_order": {"agree": 3, "disagree": 0}, "mean_difference": -1.53, "mean_absolute_difference_as_percent_of_the_mean_size": 3.2}, "PBEsol against r²SCAN+rVV10": {"on_each_pair's_order": {"agree": 3, "disagree": 0}, "mean_difference": 0.633, "mean_absolute_difference_as_percent_of_the_mean_size": 1.3}, "LDA against r²SCAN+rVV10": {"on_each_pair's_order": {"agree": 3, "disagree": 0}, "mean_difference": 1.77, "mean_absolute_difference_as_percent_of_the_mean_size": 3.8}}}, {"quantity": "the polarisation that reverses across the cation planes, in μC/cm²", "methods_and_checks": ["DFT, from structures that the learned potential PET-MAD proposed. Each semilocal functional has its own relaxations, and any other method is a single point on those of r²SCAN+rVV10. The nearest checks against measurements follow, for r²SCAN+rVV10. The polarisation by the tetragonal route, against spontaneous ones inferred from Y-doped HfO2 films: 12% off on 3 values (mark 20%). This met our marks. That polarisation, against √3 times the remanent one of (111) HfO2 films with Ce, Y or Zr: 2.1 times as large on 5 values (mark 20%); the changes are 46% off; 2 of 2 go the right way. This missed our marks. A remanent value counts only the part of a film that is polar and switches."], "agreement": {"margin": 0.3, "all methods": {"on_each_pair's_order": {"agree": 2, "disagree": 0, "too_close_to_tell": 1}}, "r²SCAN against r²SCAN+rVV10": {"on_each_pair's_order": {"agree": 3, "disagree": 0}, "mean_difference": 0.867, "mean_absolute_difference_as_percent_of_the_mean_size": 1.3}, "PBEsol against r²SCAN+rVV10": {"on_each_pair's_order": {"agree": 3, "disagree": 0}, "mean_difference": -0.267, "mean_absolute_difference_as_percent_of_the_mean_size": 0.4}, "LDA against r²SCAN+rVV10": {"on_each_pair's_order": {"agree": 2, "disagree": 0, "too_close_to_tell": 1}, "mean_difference": 0.667, "mean_absolute_difference_as_percent_of_the_mean_size": 1.7}}}]}